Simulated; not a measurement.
{"formula": "Sc2Pt4GaSn", "space_group": "Amm2", "property": "Mössbauer parameters", "of": {"nucleus": "119Sn"}, "method": {"name": "r²SCAN", "program": "dft", "known_error": "In our tests its isomer shifts missed 27 measured ones by 0.12 mm/s on average, and its splittings were typically a quarter off, and too large for tin(II)."}, "notes": ["The parameters are for atoms at rest. Velocities are for the γ ray of 23.87 keV. The splitting has the sign of eQVzz, for the excited level's tabulated quadrupole moment Q of −132 mb (Stone, IAEA, INDC(NDS)-0833, 2021).", "The isomer shift is against CaSnO₃ or SnO₂, from the density at the nucleus by a straight line that is fitted to the measured shifts of 27 sites. How well it ranks similar crystals hasn't been tested.", "Spin–orbit coupling is left out, which can move the gradients at and beside Pt and Sn. In our tests it moved some heavy elements' by next to nothing, and Bi's in Bi₂Se₃ by over half."], "structure": {"cell": {"a": 7.248, "b": 3.47, "c": 11.199}, "sites": [["Sc", "2a", 0, 0, 0], ["Sc", "2b", 0.5, 0, 0.0569], ["Pt", "4c", 0.1939, 0, 0.6533], ["Pt", "4c", 0.2911, 0, 0.4111], ["Ga", "2a", 0, 0, 0.2752], ["Sn", "2b", 0.5, 0, 0.7835]], "relaxed_in": "r²SCAN", "starting_structure": "a calculated one from the Open Quantum Materials Database"}, "values": {"sites": {"Sn": {"isomer_shift_mm_per_s": 1.6, "quadrupole_splitting_mm_per_s": -1.2, "Vzz_1e21_V_per_m2": 14.4, "asymmetry": 0.22, "Vzz_axis": "along b"}}}, "ground_state": {"method": "r²SCAN", "program": "dft", "energy_above_hull_meV_per_atom": 47, "magnetic_order": "none"}, "notes_on_the_results": {"notes": ["By Löwdin's projections, Sn's valence shell holds 1.43 s and 2.93 p electrons, of which the p orbital along the axis of Vzz holds 0.85 electrons, and the two across it 1.04 each on average. These counts move charge from anions to cations, so they compare only between sites with like neighbours, and to about 0.03 electron. In our tests an imbalance of under 0.2 electron followed the gradient poorly. In a few test crystals an s electron was worth about +3.6 mm/s of shift, and a p electron −0.4."]}, "run_times": {"this_property": ["r²SCAN single point with electric field gradients, 2 runs (8 atoms): 27 s (1,296 k-points) and 48 s (3,024 k-points) on 16 vCPUs (AMD EPYC).", "r²SCAN single point (8 atoms, 750 k-points): 84 s on 4 vCPUs (AMD EPYC).", "Together these used 26 vCPU-minutes."]}}